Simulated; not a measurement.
{"subject": "Segregation of Mo in place of Al to the Σ5 (210)[001] symmetric tilt boundary of RuAl (CsCl type)", "series": ["Guests in place of Al at the Σ5 (210)[001] symmetric tilt boundary of RuAl (CsCl type), in which the guest changes", "Mo in place of Al at the grain boundaries of RuAl (CsCl type), in which the boundary changes"], "method": "Plane-wave PAW r²SCAN, at a cutoff of 450 eV, with no spin–orbit coupling, zero-point energy or entropy. The periodic cell has 204 sites and one guest for every 1.19 nm² of the boundary, 8.9 Å from its images. Its size is fixed, and its second boundary, whose atoms are held, is 11.6 Å away. The learned potential PET-MAD proposed forms at the boundary from 58 starts. r²SCAN relaxed 7 of those forms, mostly the likeliest to be lowest. The perfect crystal, in a cell of 128 sites, was searched likewise. Throughout, the perfect crystal included, the guest replaces one Al atom. It may prefer another sort of site, which isn't compared here. A guest beside a vacancy wasn't tried, and a large one may lie lower there. Relaxations ran to 0.015 eV/Å, looser than the program's default, on 3 k-points with a Gaussian smearing of 0.25 eV. Each energy is a single point on 20 k-points, at a smearing of 0.15 eV, with a search for lower electronic states, extrapolated to no smearing. In those the program solves a few k-points and interpolates to the rest, which isn't its default, and the search's trials take a coarser mesh. The other cells' meshes are about as dense. The other methods are such single points on r²SCAN's lowest structures, scaled to their own volume of RuAl: PBEsol (360 eV, lengths × 0.9975) and RPBE (360 eV, lengths × 1.0131). Neighbours are an element's atoms up to 1.25 times as far as its nearest. A Bader charge is left out where the program warned that the basins are ill-defined. A segregation energy is a form's energy less that of the guest's lowest form in the perfect crystal, so a negative one means that the boundary binds it. Whether the guest would dissolve or precipitate isn't tested.", "known_errors": "In our tests on 6 cases in conducting compounds, twice the area moved the lowest segregation energy by 0.03 eV on average (3% of the mean size, and at most 0.05 eV), and the change in the work of separation by 0.02 eV on average (2% of the mean size, and at most 0.03 eV). Harder searches on other potentials found a form over 0.05 eV lower, in the bulk or at the boundary, in 1 of 20 random cases, and on the faces in 1 of 20. The wider cells were of NiAl, RuAl and TiN, the searches were in those, ZrN and TaN, and neither had a silicide or an antisite.", "lab_check": "Too few measurements could be compared to pass or fail our segregation energies in conducting compounds. Against the only one, a loosely measured free energy in NiAl, r²SCAN bound the guest too strongly, by 438% of the measured size.", "clean_boundary": {"method": "r²SCAN", "crystal": "CsCl type", "sigma": 5, "disorientation_deg": 36.87, "energy_J_m2": 1.198, "excess_volume_A": 0.22, "work_of_separation_J_m2": 3.83, "roomiest_hole_radius_A": 2.08, "roomiest_hole_radius_in_the_bulk_A": 1.67, "repeat_in_coincidence_cells": 2, "found_by": "A search of 1,671 trials on interatomic potentials, ranked by the learned PET-MAD, varied the grains' slide, the boundary's number of atoms and its repeat, at the crystal's composition. r²SCAN relaxed the lowest candidates, and this is the lowest of those that ended soundly, or the simplest that ties with it."}, "in_the_perfect_crystal": [{"form": "in place of Al", "r²SCAN": {"site_without_the_guest": {"neighbours": "8 Ru at a mean 2.58 Å and 6 Al at a mean 2.98 Å", "Voronoi_volume_A3": 13.3}, "guest_to_neighbours_A": {"Ru": [2.59, 2.59, 2.59, 2.59, 2.59, 2.59, 2.59, 2.59], "Al": [3.0, 3.0, 3.0, 3.0, 3.0, 3.01]}, "guest_Voronoi_volume_A3": 13.4, "largest_move_of_the_host_A": 0.03, "guest_Bader_charge_e": 0.9}}], "at_the_boundary": [{"form": "in place of Al, 1.9 Å from the plane (the roomiest site)", "such_places_per_nm2": 2.51, "r²SCAN": {"site_without_the_guest": {"neighbours": "9 Ru at a mean 2.70 Å and 5 Al at a mean 3.03 Å", "Voronoi_volume_A3": 14.4}, "guest_to_neighbours_A": {"Ru": [2.55, 2.55, 2.65, 2.65, 2.69, 2.7, 2.7, 2.92, 2.92], "Al": [2.86, 2.98, 2.98, 3.11, 3.22]}, "guest_Voronoi_volume_A3": 14.4, "largest_move_of_the_host_A": 0.07, "guest_Bader_charge_e": 0.84, "segregation_energy_eV": -0.01}}, {"form": "in place of Al, 3.5 Å from the plane", "such_places_per_nm2": 2.51, "r²SCAN": {"site_without_the_guest": {"neighbours": "8 Ru at a mean 2.59 Å and 6 Al at a mean 2.99 Å", "Voronoi_volume_A3": 13.3}, "guest_to_neighbours_A": {"Ru": [2.53, 2.53, 2.57, 2.57, 2.63, 2.63, 2.65, 2.65], "Al": [2.88, 2.99, 3.0, 3.0, 3.03, 3.2]}, "guest_Voronoi_volume_A3": 13.5, "largest_move_of_the_host_A": 0.06, "segregation_energy_eV": 0.24}}, {"form": "in place of Al, 2.7 Å from the plane", "such_places_per_nm2": 2.51, "r²SCAN": {"site_without_the_guest": {"neighbours": "8 Ru at a mean 2.64 Å and 6 Al at a mean 2.92 Å", "Voronoi_volume_A3": 13.5}, "guest_to_neighbours_A": {"Ru": [2.53, 2.53, 2.54, 2.55, 2.66, 2.66, 2.8, 2.8], "Al": [2.79, 2.87, 2.94, 3.01, 3.01, 3.04]}, "guest_Voronoi_volume_A3": 13.6, "largest_move_of_the_host_A": 0.04, "guest_Bader_charge_e": 0.87, "segregation_energy_eV": 0.3}}, {"form": "in place of Al, 3.6 Å from the plane", "such_places_per_nm2": 2.51, "r²SCAN": {"site_without_the_guest": {"neighbours": "9 Ru at a mean 2.63 Å and 5 Al at a mean 2.98 Å", "Voronoi_volume_A3": 13.1}, "guest_to_neighbours_A": {"Ru": [2.48, 2.48, 2.52, 2.52, 2.63, 2.63, 2.66, 2.66], "Al": [2.84, 2.99, 3.01, 3.01, 3.12]}, "guest_Voronoi_volume_A3": 13.2, "largest_move_of_the_host_A": 0.08, "guest_Bader_charge_e": 0.88, "segregation_energy_eV": 0.4}}, {"form": "in place of Al, 2.7 Å from the plane", "such_places_per_nm2": 2.51, "r²SCAN": {"site_without_the_guest": {"neighbours": "8 Ru at a mean 2.71 Å and 6 Al at a mean 2.92 Å", "Voronoi_volume_A3": 14.1}, "guest_to_neighbours_A": {"Ru": [2.53, 2.53, 2.53, 2.53, 2.64, 2.64, 3.15, 3.15], "Al": [2.8, 2.87, 3.0, 3.0, 3.01, 3.01]}, "guest_Voronoi_volume_A3": 14.3, "largest_move_of_the_host_A": 0.06, "segregation_energy_eV": 0.42}}, {"form": "in place of Al, 2.1 Å from the plane", "such_places_per_nm2": 2.51, "r²SCAN": {"site_without_the_guest": {"neighbours": "8 Ru at a mean 2.64 Å and 6 Al at a mean 2.94 Å", "Voronoi_volume_A3": 13.7}, "guest_to_neighbours_A": {"Ru": [2.52, 2.52, 2.55, 2.55, 2.66, 2.66, 2.87, 2.87], "Al": [2.86, 2.87, 2.97, 3.0, 3.0, 3.08]}, "guest_Voronoi_volume_A3": 13.9, "largest_move_of_the_host_A": 0.06, "segregation_energy_eV": 0.46}}, {"form": "in place of Al, 0.3 Å from the plane (the tightest site)", "such_places_per_nm2": 2.51, "r²SCAN": {"site_without_the_guest": {"neighbours": "6 Ru at a mean 2.45 Å and 6 Al at a mean 2.90 Å", "Voronoi_volume_A3": 12.8}, "guest_to_neighbours_A": {"Ru": [2.45, 2.46, 2.47, 2.47, 2.59, 2.59], "Al": [2.8, 2.83, 2.88, 2.92, 2.92, 2.99]}, "guest_Voronoi_volume_A3": 13.6, "largest_move_of_the_host_A": 0.15, "segregation_energy_eV": 1.2}}], "lowest_form": {"segregation_energy_eV": {"r²SCAN": -0.01, "PBEsol": -0.1, "RPBE": -0.05}, "agreement": "In PBEsol the boundary binds the guest. In r²SCAN and RPBE the value is within 0.05 eV of zero. They span 0.09 eV, or 90% of the largest."}, "cohesion": {"method": "The cell is parted at the weakest cut that was found for the clean boundary (others may be as weak) by 13 Å of vacuum, with a dipole correction, and relaxed. The change in the work of separation is the guest's energy on the faces less that in its lowest form at the boundary (Rice and Wang's measure), so a positive one strengthens it and a negative one embrittles it. This is ideal brittle parting, with no plasticity, and it matters only as far as the guest gathers there. r²SCAN relaxed 3 of the potential's forms on the faces.", "lab_check": "Too few measurements could be compared to pass or fail our changes to cohesion in conducting compounds. r²SCAN had the right sign for 0 of 2 guests that mechanical tests find to strengthen NiAl's boundaries, or for 2 of 2 with the guest left where the cut finds it. No other compound was checked.", "doubts": ["Some of these results are doubtful; see the notes after them."], "with_the_guest_in_its_lowest_form_on_or_just_under_either_face": {"form": "in place of Al, 2.6 Å beneath the outermost plane of a face that ends in Al", "r²SCAN": {"site_without_the_guest": {"neighbours": "8 Ru at a mean 2.57 Å and 6 Al at a mean 2.95 Å", "Voronoi_volume_A3": 13.0}, "guest_to_neighbours_A": {"Ru": [2.53, 2.53, 2.55, 2.55, 2.6, 2.6, 2.66, 2.66], "Al": [2.87, 2.94, 2.98, 2.98, 2.99, 3.11]}, "guest_Voronoi_volume_A3": 13.3, "largest_move_of_the_host_A": 0.12, "guest_Bader_charge_e": 0.91, "change_in_work_function_eV": 0.01, "segregation_energy_eV": 0.18}, "change_in_work_of_separation_eV_per_guest": {"r²SCAN": 0.19, "PBEsol": 0.23, "RPBE": 0.19}, "at_this_coverage": {"r²SCAN": {"J_m2": 0.03, "percent_of_the_clean_work": 0.7}}, "agreement": "The methods agree on the sign. In r²SCAN, PBEsol and RPBE it raises the work of separation of the boundary. They span 0.04 eV, or 17% of the largest."}, "with_the_guest_left_where_that_cut_finds_it": "That cut misses the guest, which stays 2.5 Å under a face.", "notes_on_the_results": {"doubts": ["In r²SCAN, on the faces, the cell without the guest is magnetic, which may be an artefact."]}}, "structure": {"about": "The lowest form at the boundary, relaxed in r²SCAN, in Å, from the guest outwards. The boundary is normal to z.", "cell": [[8.949, 0.0, 0.0], [0.0, 13.341, 0.0], [0.0, 0.0, 23.119]], "atoms": "Mo 0.00 0.00 0.00; Ru -1.52 -1.88 -0.81; Ru 1.52 -1.88 -0.81; Ru -1.50 0.76 -2.05; Ru 1.50 0.76 -2.05; Ru 0.00 -2.41 1.19; Ru -1.49 2.19 0.47; Ru 1.49 2.19 0.47; Al 0.00 1.69 2.31; Ru 1.49 -0.28 2.49; Ru -1.49 -0.28 2.50; Al -2.98 0.06 0.11; Al 2.98 0.07 0.11; Al 0.00 -1.14 -2.89; Al 0.00 2.83 -1.54; Ru -3.00 -2.48 1.19; Ru 3.00 -2.48 1.19; Al -3.00 1.70 2.31; Al 3.00 1.70 2.31; Al 0.00 -2.10 3.60; Al 0.00 -3.85 -1.63; Al -2.99 -1.15 -2.90; Al 2.99 -1.15 -2.90; Al 0.00 1.47 -4.08; Al 0.00 4.25 1.01; Al -2.98 2.84 -1.55; Al 2.99 2.84 -1.55; Ru -1.48 -4.44 0.36; Ru 1.49 -4.44 0.36; Al 0.00 0.48 4.69; Ru -4.47 -1.86 -0.80; Ru -1.49 -3.13 -3.53; Ru 1.49 -3.13 -3.53; Ru -4.47 0.75 -2.04; Ru -1.49 2.54 4.03; Ru 1.49 2.54 4.03; Ru -4.47 2.20 0.46; Ru -1.49 -0.47 -4.86; Ru 1.49 -0.47 -4.86; Al -2.97 -2.10 3.59; Al 2.98 -2.10 3.59; Ru -4.47 -0.29 2.53; Ru -1.49 4.85 -0.85; Ru 1.49 4.86 -0.85; Al -3.00 -3.86 -1.64; Al 3.00 -3.86 -1.64; Ru -1.49 3.48 -3.51; Ru 1.49 3.48 -3.51; Al -3.00 1.48 -4.10; Al 3.00 1.48 -4.10; Al -3.00 4.27 1.01; Al 3.00 4.27 1.01; Al 0.00 -5.09 2.21; Al -2.98 0.49 4.70; Al 2.98 0.49 4.70; Ru -1.49 -1.46 5.44; Ru 1.49 -1.46 5.44; Al 0.00 4.59 3.61; Ru -1.49 -4.18 3.95; Ru 1.49 -4.18 3.95; Al 0.00 -2.44 -5.53; Al 0.00 5.51 -2.89; Al -2.98 -5.09 2.21; Al 2.98 -5.09 2.21; Ru -4.47 -4.46 0.36; Ru -1.49 -5.86 -2.15; Ru 1.49 -5.86 -2.15; Ru -4.47 -3.14 -3.55; Ru -4.47 2.54 4.05; Al 0.00 -6.55 -0.13; Al -2.98 4.59 3.61; Al 2.98 4.59 3.61; Ru -4.47 -0.48 -4.87; Al 0.00 -5.18 -4.14; Ru -4.47 4.87 -0.86; Ru -1.49 2.16 -6.13; Ru 1.49 2.16 -6.13; Ru -4.47 3.49 -3.51; Ru -1.49 6.17 2.17; Ru 1.49 6.17 2.17; Al -2.98 -2.44 -5.53; Al 2.98 -2.44 -5.53; Al 0.00 0.22 -6.85; Al 0.00 3.21 6.07; Al -2.97 5.51 -2.89; Al 2.98 5.51 -2.89; Al 0.00 4.19 -5.49; Ru -1.49 1.21 6.68; Ru 1.49 1.21 6.68; Al 0.00 -3.50 6.03; Ru -4.47 -1.46 5.43; Al -2.97 -6.55 -0.13; Al 2.98 -6.55 -0.13; Al -2.98 -5.19 -4.15; Ru -4.47 -4.17 3.94; Al 2.98 -5.19 -4.15; Al 0.00 -0.76 7.42; Al -2.98 0.22 -6.85; Al 2.98 0.22 -6.85; Al -2.98 3.21 6.08; Al 2.98 3.21 6.08; Al -2.98 4.19 -5.49; Al 2.98 4.19 -5.49; Al -2.98 -3.50 6.02; Al 2.99 -3.50 6.02; Ru -4.47 -5.87 -2.16; Ru -1.49 5.25 5.44; Ru 1.49 5.25 5.44; Ru -1.49 -4.47 -6.13; Ru 1.49 -4.47 -6.13; Al 0.00 -6.16 4.71; Ru -4.47 2.16 -6.14; Ru -4.47 6.19 2.17; Ru -1.49 -1.75 -7.61; Ru 1.49 -1.75 -7.61; Ru -1.49 6.19 -4.88; Ru 1.49 6.19 -4.89; Al -2.98 -0.76 7.42; Al 2.99 -0.76 7.42; Ru -4.47 1.21 6.68; Al -2.98 -6.15 4.70; Al 2.99 -6.15 4.70; Al 0.00 2.82 -7.96; Ru -1.49 -2.80 8.02; Ru 1.49 -2.80 8.02; Ru -1.49 -5.46 6.69; Ru 1.49 -5.46 6.69; Ru -4.47 5.25 5.44; Ru -4.47 -4.47 -6.13; Al 0.00 -3.83 -7.97; Al 0.00 1.89 8.67; Al -2.98 2.82 -7.96; Al 2.98 2.82 -7.96; Ru -4.47 -1.75 -7.61; Ru -4.47 6.19 -4.88; Ru -1.49 3.91 8.05; Ru 1.49 3.91 8.05; Ru -1.49 4.87 -7.54; Ru 1.49 4.87 -7.54; Al -2.98 -3.83 -7.97; Al 2.98 -3.83 -7.97; Al -2.98 1.89 8.67; Al 2.98 1.89 8.67; Al 0.00 -0.85 -9.35; Al 0.00 -6.42 -6.88; Ru -1.49 -0.09 9.41; Ru 1.49 -0.09 9.41; Al 0.00 5.94 7.49; Ru -1.49 1.23 -9.40; Ru 1.49 1.23 -9.40; Ru -4.47 -2.80 8.02; Ru -4.47 -5.46 6.69; Al -2.98 -0.85 -9.35; Al 2.98 -0.85 -9.35; Al -2.98 -6.42 -6.88; Al 2.98 -6.42 -6.88; Al 0.00 -4.79 8.67; Ru -4.47 3.91 8.05; Al -2.98 5.94 7.50; Al 2.98 5.94 7.49; Ru -4.47 4.87 -7.54; Al 0.00 -2.12 9.94; Al -2.98 -4.79 8.67; Al 2.98 -4.79 8.67; Ru -4.47 -0.09 9.41; Ru -4.47 1.23 -9.40; Al -2.98 -2.12 9.94; Al 2.98 -2.12 9.94; Ru -1.49 -5.63 -9.06; Ru 1.49 -5.63 -9.06; Al 0.00 5.72 -9.27; Ru 0.00 -3.45 -10.37; Al 0.00 4.56 10.01; Al 0.00 3.15 -10.56; Ru -1.49 2.54 10.70; Ru 1.49 2.54 10.70; Al -2.98 5.72 -9.27; Al 2.98 5.72 -9.27; Ru -2.98 -3.45 -10.37; Ru 2.98 -3.45 -10.37; Al -2.98 4.56 10.01; Ru -1.49 -1.48 -11.20; Ru 1.49 -1.48 -11.20; Al 2.98 4.56 10.01; Al -2.98 3.15 -10.56; Al 2.98 3.15 -10.56; Al 0.00 0.62 11.43; Ru -4.47 -5.63 -9.06; Ru -1.49 -4.09 10.77; Ru 1.49 -4.09 10.77; Ru 1.49 6.65 9.52; Ru -1.49 6.65 9.52; Al -2.98 0.62 11.43; Al 2.98 0.62 11.43; Ru -4.47 2.54 10.70; Ru -4.47 -1.48 -11.20; Ru -1.49 5.20 -11.10; Ru 1.49 5.20 -11.10; Ru -4.47 -4.09 10.77; Ru -4.47 6.65 9.52; Al 0.00 -6.01 -11.46; Ru -4.47 5.20 -11.10; Al -2.98 -6.01 -11.46; Al 2.98 -6.01 -11.46"}, "run_times": ["relaxations with the learned potential PET-MAD, which propose the guest's sites, 3 runs (128 to 204 atoms): 44 to 209 s each on 16 vCPUs (AMD EPYC).", "r²SCAN relaxation, 11 runs (128 to 204 atoms): 93 to 414 s each on 8 vCPUs (AMD EPYC, AMD EPYC 9755, Intel Xeon).", "r²SCAN single point, with a search for lower electronic states, in the DFT code, 9 runs (128 to 204 atoms): 162 to 1,075 s each on 16 vCPUs (AMD EPYC, AMD EPYC 9755, Intel Xeon 6975P-C).", "r²SCAN single point, with a search for lower electronic states, in the DFT code, 2 runs (128 to 204 atoms): 30 to 294 s each on one H200.", "PBEsol stresses of the perfect crystal, for its lattice, in the DFT code (2 atoms): 5 s on 16 vCPUs (AMD EPYC).", "PBEsol single point, with a search for lower electronic states, in the DFT code, 3 runs (128 to 204 atoms): 17 to 41 s each on one H200.", "RPBE stresses of the perfect crystal, for its lattice, in the DFT code (2 atoms): 5 s on 16 vCPUs (AMD EPYC).", "RPBE single point, with a search for lower electronic states, in the DFT code, 2 runs (128 to 204 atoms): 17 to 46 s each on one H200.", "RPBE single point, with a search for lower electronic states, in the DFT code, 3 runs (128 to 204 atoms): 21 to 51 s each on one H100.", "PBEsol single point, with a search for lower electronic states, in the DFT code, 2 runs (204 atoms): 368 to 518 s each on 16 vCPUs (AMD EPYC).", "RPBE single point, with a search for lower electronic states, in the DFT code, 2 runs (204 atoms): 416 to 532 s each on 16 vCPUs (AMD EPYC, Intel Xeon).", "r²SCAN relaxation, 4 runs (204 atoms): 1,351 to 2,959 s each on 16 vCPUs (AMD EPYC).", "r²SCAN relaxation (204 atoms): 33 s on one H100.", "r²SCAN single point, with a search for lower electronic states, in the DFT code, 3 runs (204 atoms): 170 to 194 s each on one H100.", "PBEsol single point, with a search for lower electronic states, in the DFT code, 2 runs (204 atoms): 31 to 32 s each on one H100."]}